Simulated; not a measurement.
{"formula": "IrAuZn2", "space_group": "P4/mmm", "property": "orbital make-up of the electronic states", "method": {"name": "r²SCAN, with Löwdin's projections of the states", "program": "our DFT code", "known_error": "In our tests on 61 crystals, our DFT code and VASP agreed within 0.05 eV on a centre and 1 point on a share nine times in ten, but another choice of orbitals often changes a share by 10 to 60% of itself, and typically moves a centre by 0.1 eV, or by 0.3 for an early metal's d and 0.7 for a metal's p."}, "notes": ["Our DFT code projects the states on free atoms' orbitals, made orthogonal by Löwdin's method, and our own script averages over energy, so counts and shares are approximate.", "A shell's centre is the mean energy of the middle 80% of its filled states, over all its element's atoms, and its marks are the means around their 10% and 90% points. Its count includes its share of the bonds, so a formally empty shell has one too.", "In our tests against measurement (in arXiv:1505.05245 and arXiv:2007.11150), r²SCAN put the d states of Zn and Cd 1.6 to 3.2 eV too high.", "Energies are from the Fermi level, and states are counted down to −12 eV, or −17 for Zn 3d. A shell may have gaps between its marks, so its centre is a mean and needn't be a level. Weight in a distant band can pull a mark far out, and the centre too.", "Densities of states are of both spins, and are converged to about 5%, except beside narrow peaks and in dips. Those at the Fermi level are averaged over about 0.1 eV, so beside a steep edge they take in its tail.", "These states are calculated without spin–orbit coupling, which would split Au 5d and Ir 5d."], "caution": "Some of these results are doubtful; see the notes after them.", "structure": {"cell": {"a": 3.143, "c": 5.858}, "sites": [["Ir", "1a", 0, 0, 0], ["Au", "1b", 0, 0, 0.5], ["Zn", "2h", 0.5, 0.5, 0.2332]], "relaxed_in": "r²SCAN", "starting_structure": "a calculated one from the Alexandria database"}, "values": {"filled_shells": {"Ir 5d": {"electrons_per_atom": 8.5, "centre_eV": -2.73, "lower_mark_eV": -6.1, "upper_mark_eV": -1.2}, "Au 5d": {"electrons_per_atom": 9.8, "centre_eV": -5.31, "lower_mark_eV": -7.4, "upper_mark_eV": -3.5}, "Zn 3d": {"electrons_per_atom": 10.0, "centre_eV": -7.56, "lower_mark_eV": -8.1, "upper_mark_eV": -6.4}}, "states_at_the_fermi_level_per_eV_per_atom": 0.2, "mean_states_per_eV_per_atom_in_ranges_from_the_fermi_level": {"−1.5 to 0 eV": 0.41, "−0.3 to 0 eV": 0.2, "0 to 0.3 eV": 0.21, "0 to 1.5 eV": 0.32}, "shares_at_the_fermi_level_percent": {"Ir 5d": 32, "Au 5d": 5, "Zn 3d": 2, "the rest": 60}, "states_at_the_fermi_level_per_eV_per_atom_of_its_element": {"Ir 5d": 0.26, "Au 5d": 0.043, "Zn 3d": 0.009}}, "ground_state": {"method": "r²SCAN", "program": "our DFT code", "energy_above_hull_meV_per_atom": 3, "magnetic_order": "none"}, "notes_on_the_results": {"notes": ["Within 1.5 eV of the Fermi level the density of states, per eV and atom and averaged over about 0.1 eV, is highest (0.83) at the lower end of that range. Within 1.5 eV of the Fermi level it is lowest (0.20) at −0.05 eV.", "The rest of the states lies in shells that aren't named, such as most elements' outer s, or in no orbital, as between the atoms. At the Fermi level it is so large that the named shells are a poor description. Most metals' empty p shells aren't projected on, so their neighbours' counts and shares take in part of that weight.", "The remaining notes are on the crystal's structure and ground state.", "The crystal's relaxation began in space group Pmmm with 4 atoms in the primitive cell, and ended within 0.03 Å of the higher symmetry of space group P4/mmm."]}, "run_times": {"this_property": ["Our DFT code, r²SCAN single point with density of states (4 atoms, 726 k-points, 4,851-point k-mesh for the density of states): 24 s on 4 vCPUs (Intel Xeon)."]}}